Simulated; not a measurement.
{"series": "Selective deposition: each precursor on θ-TaN(0001), with a full layer of NH in the places of the next N", "what_changes": "the precursor", "about": "These values are gathered from the members' own records, and the series may have further members that aren't given here. A pair of members is compared in the methods that have both. The methods disagree on it if two put it in opposite orders, each by more than any stated margin, and it's otherwise too close to tell if one is within that margin. Signs are counted likewise. A percentage is null where the mean size is within the margin. Agreement between methods doesn't show that they're right.", "quantities": [{"quantity": "the whole molecule's adsorption energy, in eV", "methods_and_checks": ["Plane-wave PAW DFT on slabs in the DFT code. Learned potentials proposed the structures, r²SCAN+rVV10 converged them, and any other method is a single point on those. Energies have no zero-point terms. The fastest of the searched reactions is taken for each member, by transition-state theory at 250 °C and 10 Pa, so its sort can change along the series. No rate can exceed the gas's collisions with a site. A star marks what is bound to the surface, and an amorphous face is one small patch, whose sites may not be typical. A product can fall back until its by-product leaves, or until a further step uses it up, which is assumed to take a second. An H atom that splits off an arriving molecule on a metal is assumed not to return. This method's transition states missed our check against measurements: r²SCAN+rVV10 put 18 of 19, mostly of small molecules on silicon and metals, lower against the gas than experiments do, and was off by 0.38 eV on average (76% of their mean size, or 3.7 decades in a rate at 250 °C), and rev-vdW-DF2 by 0.30 eV (59%). A second check judged r²SCAN+rVV10's mean errors by pass marks that we fixed beforehand. Its measurements are mostly of small molecules, and its desorptions mostly of weakly bound ones, near 200 K. The 55 free-energy barriers to desorption from metals were 22% off, mostly too high, which passes, but is no better than guessing one value for all (rev-vdW-DF2 was 30% off, mostly too low, and misses). Without Au and Ag r²SCAN+rVV10's error is 32%, which would miss. The 31 on bare oxides and graphite were 18% off, which passes (rev-vdW-DF2 was 29% off, and misses). The 20 prefactors of desorption were 1.5 decades off, mostly too high, which only just passes, but is no better than guessing one value for all. The 16 free-energy barriers to a first reaction on metals were 26% off, mostly too low, which misses (rev-vdW-DF2 was 26% off, mostly too low, and misses). The 14 free-energy barriers to a layer's decomposition on metals were 51% off, mostly too high, which misses, and is no better than guessing one value for all (rev-vdW-DF2 was 50% off, and misses). The worst was four times too high, in a perfect layer that left its fragments no free site, and 3 more layers gave no value. The 10 chances that a precursor reacts at a collision were 4.2 decades off, too high in 8, which misses, and is no better than guessing one value for all (rev-vdW-DF2 was 4.0 decades off, too high in 8, and misses). About half of those references are our estimates from the dose that saturates a face, whereas the calculation is for its best site. The 12 chances that H₂ or CH₄ reacts at a collision with a metal were 1.6 decades off, too high in 12, which passes (rev-vdW-DF2 was 1.0 decades off, too high in 10, and passes). The 43 full layers' densities were 27% off, which misses. On metals the outcome was right for 42 of 43 molecules that react on heating, and 18 of 27 that leave whole, which misses. Another 5 of its slowest cases hadn't ended. No rate was checked for a precursor of Mo, Ru or Hf, on a native oxide, or for any precursor on a layer. These are calculated steps on ideal slabs, and no forecast of whether or where a film grows, even where the methods agree. A rule that we built on such steps called 22 of 50 published cases of selective deposition rightly (44%), where always saying “no selectivity” gets 25."], "members": [{"member": "HfCl₄ [hafnium tetrachloride]", "r²SCAN+rVV10": -1.53, "rev-vdW-DF2": -1.15, "optB88-vdW": -1.26}, {"member": "Mo(CO)₆ [hexacarbonylmolybdenum]", "r²SCAN+rVV10": -0.46, "rev-vdW-DF2": -0.35, "optB88-vdW": -0.52}, {"member": "MoF₆ [molybdenum hexafluoride]", "note": "The face has rearranged under the bound molecule, in that 3 of its Ta–N bonds parted. The binding includes that, and no barrier to it was searched for.", "r²SCAN+rVV10": -1.89, "rev-vdW-DF2": -0.98, "optB88-vdW": -1.46}, {"member": "MoOCl₄ [tetrachlorooxomolybdenum]", "note": "The bound molecule is an ion, with a Bader charge of -0.8 e and no bond to the face. Its periodic images repel it, so a lone one would bind more strongly.", "r²SCAN+rVV10": -2.55, "rev-vdW-DF2": -1.9, "optB88-vdW": -2.11}, {"member": "Ru(EtCp)₂ [bis(ethylcyclopentadienyl)ruthenium]", "note": "The bound molecule comes within 2.9 Å of its periodic image, so its energy includes that contact.", "r²SCAN+rVV10": -1.05, "rev-vdW-DF2": -0.89, "optB88-vdW": -1.19}, {"member": "RuO₄ [ruthenium tetroxide]", "note": "The face has rearranged under the bound molecule, in that 3 of its Ta–N bonds parted. The binding includes that, and no barrier to it was searched for.", "r²SCAN+rVV10": -3.22, "rev-vdW-DF2": -2.28, "optB88-vdW": -2.73}]}, {"quantity": "the energy of the fastest reaction's top, from the reactants, in eV", "methods_and_checks": ["Plane-wave PAW DFT on slabs in the DFT code. Learned potentials proposed the structures, r²SCAN+rVV10 converged them, and any other method is a single point on those. Energies have no zero-point terms. The fastest of the searched reactions is taken for each member, by transition-state theory at 250 °C and 10 Pa, so its sort can change along the series. No rate can exceed the gas's collisions with a site. A star marks what is bound to the surface, and an amorphous face is one small patch, whose sites may not be typical. A product can fall back until its by-product leaves, or until a further step uses it up, which is assumed to take a second. An H atom that splits off an arriving molecule on a metal is assumed not to return. This method's transition states missed our check against measurements: r²SCAN+rVV10 put 18 of 19, mostly of small molecules on silicon and metals, lower against the gas than experiments do, and was off by 0.38 eV on average (76% of their mean size, or 3.7 decades in a rate at 250 °C), and rev-vdW-DF2 by 0.30 eV (59%). A second check judged r²SCAN+rVV10's mean errors by pass marks that we fixed beforehand. Its measurements are mostly of small molecules, and its desorptions mostly of weakly bound ones, near 200 K. The 55 free-energy barriers to desorption from metals were 22% off, mostly too high, which passes, but is no better than guessing one value for all (rev-vdW-DF2 was 30% off, mostly too low, and misses). Without Au and Ag r²SCAN+rVV10's error is 32%, which would miss. The 31 on bare oxides and graphite were 18% off, which passes (rev-vdW-DF2 was 29% off, and misses). The 20 prefactors of desorption were 1.5 decades off, mostly too high, which only just passes, but is no better than guessing one value for all. The 16 free-energy barriers to a first reaction on metals were 26% off, mostly too low, which misses (rev-vdW-DF2 was 26% off, mostly too low, and misses). The 14 free-energy barriers to a layer's decomposition on metals were 51% off, mostly too high, which misses, and is no better than guessing one value for all (rev-vdW-DF2 was 50% off, and misses). The worst was four times too high, in a perfect layer that left its fragments no free site, and 3 more layers gave no value. The 10 chances that a precursor reacts at a collision were 4.2 decades off, too high in 8, which misses, and is no better than guessing one value for all (rev-vdW-DF2 was 4.0 decades off, too high in 8, and misses). About half of those references are our estimates from the dose that saturates a face, whereas the calculation is for its best site. The 12 chances that H₂ or CH₄ reacts at a collision with a metal were 1.6 decades off, too high in 12, which passes (rev-vdW-DF2 was 1.0 decades off, too high in 10, and passes). The 43 full layers' densities were 27% off, which misses. On metals the outcome was right for 42 of 43 molecules that react on heating, and 18 of 27 that leave whole, which misses. Another 5 of its slowest cases hadn't ended. No rate was checked for a precursor of Mo, Ru or Hf, on a native oxide, or for any precursor on a layer. These are calculated steps on ideal slabs, and no forecast of whether or where a film grows, even where the methods agree. A rule that we built on such steps called 22 of 50 published cases of selective deposition rightly (44%), where always saying “no selectivity” gets 25."], "members": [{"member": "HfCl₄ [hafnium tetrachloride]", "note": "N–H* + HfCl₄ → N–HfCl₃* + HCl. ", "r²SCAN+rVV10": -1.09, "rev-vdW-DF2": -0.73, "optB88-vdW": -0.8}, {"member": "Mo(CO)₆ [hexacarbonylmolybdenum]", "note": "Mo(CO)₆ → Mo(CO)₅* + CO. Its product is a neutral MoC₅O₅ with no bond to the face, which could desorb. That wasn't calculated, so its rate isn't that of anything's staying, and leaves out any escape before that product falls back.", "r²SCAN+rVV10": 0.91, "rev-vdW-DF2": 1.01, "optB88-vdW": 0.77}, {"member": "MoF₆ [molybdenum hexafluoride]", "note": "N–H* + MoF₆ → N–MoF₅* + HF. The face has rearranged under the bound molecule, in that 3 of its Ta–N bonds parted. The binding includes that, and no barrier to it was searched for.", "r²SCAN+rVV10": -0.29, "rev-vdW-DF2": 0.18, "optB88-vdW": 0.07}, {"member": "MoOCl₄ [tetrachlorooxomolybdenum]", "note": "N–H* + MoOCl₄ → N–MoOCl₃* + HCl. Another reaction is quicker, but mostly turns back (N–H* + MoOCl₄ → N–MoCl₄(OH)*). The bound molecule is an ion, with a Bader charge of -0.8 e and no bond to the face. Its periodic images repel it, so a lone one would bind more strongly.", "r²SCAN+rVV10": -0.01, "rev-vdW-DF2": 0.26, "optB88-vdW": 0.15}, {"member": "Ru(EtCp)₂ [bis(ethylcyclopentadienyl)ruthenium]", "note": "N–H* + Ru(EtCp)₂ → N–Ru(EtCp)* + EtCpH. The bound molecule comes within 2.9 Å of its periodic image, so its energy includes that contact.", "r²SCAN+rVV10": 2.43, "rev-vdW-DF2": 2.48, "optB88-vdW": 2.1}, {"member": "RuO₄ [ruthenium tetroxide]", "note": "N–H* + RuO₄ → N* and (RuO₄·H)*. The face has rearranged under the bound molecule, in that 3 of its Ta–N bonds parted. The binding includes that, and no barrier to it was searched for.", "r²SCAN+rVV10": -3.13, "rev-vdW-DF2": -2.13, "optB88-vdW": -2.56}]}, {"quantity": "the fastest reaction's barrier from the bound molecule, in eV"}, {"quantity": "the fastest reaction's effective free-energy barrier G at 250 °C and 10 Pa, in eV, such that its rate for a site is (kT/h) exp(−G/kT)"}]}